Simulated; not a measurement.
{"formula": "K2BaCd2H8", "space_group": "R-3m", "property": "relaxed structure and formation energy", "method": {"name": "r²SCAN", "program": "dft", "known_error": "On compounds other than oxides and halides in our tests, it missed measured formation enthalpies by 0.06 eV per atom and volumes by 1.6% on average. Its competing phases and elements may have used any of our builds. Put on one zero, their energies agreed within 0.13 meV per atom in nine of ten, but about one magnetic run in fifty ended in another state."}, "notes": ["A learned potential took the relaxation's first steps, and DFT finished it. No distortion of lower symmetry was looked for, except any that an order of spins or orbitals brings, so the crystal may be unstable against one.", "The hull is built from a list of measured and predicted phases of these elements, in the same method. Most of those were relaxed by a learned potential and then loosely by DFT, which in a few left the potential's cell as it was.", "The formation energy leaves out zero-point energy, which matters with so much hydrogen.", "A label such as H1 counts that element's sites, in the structure's order.", "The formation energy is relative to bcc K, bcc Ba, hcp Cd and H₂ molecules.", "Our list of phases has no other structure of this formula, so none was compared.", "The gap in r²SCAN is typically 20 to 30% too narrow, by our tests."], "structure": {"cell": {"a": 5.773, "c": 22.245}, "sites": [["K", "6c", 0, 0, 0.2024], ["Ba", "3a", 0, 0, 0], ["Cd", "6c", 0, 0, 0.4079], ["H", "6c", 0, 0, 0.3249], ["H", "18h", 0.1599, 0.8401, 0.0995]], "relaxed_in": "r²SCAN", "before_relaxation": {"source": "a calculated one, made by putting other elements into a structure from the Materials Project or the Crystallography Open Database and relaxing it with the learned potential PET-OMat", "space_group": "R-3m", "cell": {"a": 5.858, "c": 22.391}, "sites": [["K", "6c", 0, 0, 0.2033], ["Ba", "3a", 0, 0, 0], ["Cd", "6c", 0, 0, 0.4066], ["H", "6c", 0, 0, 0.324], ["H", "18h", 0.1605, 0.8395, 0.0985]]}}, "values": {"formation_energy_eV_per_atom": -0.279, "energy_above_hull_meV_per_atom": 0, "cohesive_energy_eV_per_atom": 2.17, "band_gap_eV": 3.84, "gap_is_direct": false, "least_direct_gap_eV": 4.01, "density_g_per_cm3": 3.48, "volume_Å3_per_atom": 16.47, "magnetic_order": "none", "dimensions_of_bonding": 3, "is_polar": false, "nearest_neighbours_Å": {"Cd–H": 1.82, "K–H": 2.72, "Ba–H": 2.73}, "neighbours": {"K": "10 H (1 at 2.72, 3 at 2.79 and 6 at 2.97 Å)", "Ba": "12 H (6 at 2.73 and 6 at 3.34 Å)", "Cd": "4 H (3 at 1.82 and 1 at 1.85 Å) [CdH₄ tetrahedron]", "H1": "1 Cd at 1.85 Å, 1 K at 2.72 Å and 3 Ba at 3.34 Å", "H2": "1 Cd at 1.82 Å, 1 Ba at 2.73 Å and 3 K (1 at 2.79 and 2 at 2.97 Å)"}, "shortest_distances_of_other_pairs_Å": {"K–Cd": 3.56, "K–K": 3.69, "Ba–Cd": 3.72}, "lowest_mixture_of_other_formulas": [{"formula": "K2CdH4", "space_group": "Pnma", "share_of_atoms": 0.538, "formation_energy_eV_per_atom": -0.235, "structure_is_by_analogy": true}, {"formula": "BaH2", "space_group": "Pnma", "share_of_atoms": 0.213, "formation_energy_eV_per_atom": -0.637, "structure_is_from": "the Materials Project"}, {"formula": "H2", "share_of_atoms": 0.166}, {"formula": "BaCd13", "space_group": "Fm-3c", "share_of_atoms": 0.083, "formation_energy_eV_per_atom": -0.181, "structure_is_by_analogy": true}], "energy_above_that_mixture_meV_per_atom": -2}, "notes_on_the_results": {"notes": ["Through its 12 H, Ba shares edges with 6 Ba and 6 Cd. Through its 4 H, Cd shares edges with 3 Ba. That count leaves out K.", "No moments survive from a start with parallel spins.", "The band gap is indirect, from a point near k = (0.18, 0.18, 0) to the zone-boundary point k = (0, 0, 1.5). The least direct gap lies at the zone-boundary point k = (0, 0, 1.5). Here k is in the reciprocal axes of the conventional cell."]}, "run_times": {"relaxation_and_ground_state": ["The learned potential PET-MAD, first guess at the structure, which DFT may not use (13 atoms): 9 s on 4 vCPUs (AMD EPYC).", "r²SCAN single point, 2 runs (13 atoms): 10 s (49 k-points, spin-polarised) and 12 s (196 k-points) on 4 vCPUs (Intel Xeon).", "r²SCAN relaxation (13 atoms, 49 k-points, 5 steps): 10 s on 4 vCPUs (Intel Xeon).", "r²SCAN single point with band energies, 3 runs (13 atoms, 49 k-points): from 6 s (bands at 16 k-points) to 10 s (bands at 49 k-points) on 4 vCPUs (Intel Xeon), summing to 23 s.", "Together these used 4.3 vCPU-minutes."]}}